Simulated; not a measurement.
{"formula": "RhPt14Sb", "space_group": "Cmmm", "property": "relaxed structure and formation energy", "method": {"name": "r²SCAN", "program": "our DFT code", "known_error": "On alloys and other crystals with few anions or none in our tests, it missed measured formation enthalpies by 0.05 eV per atom and volumes by 1.5% on average. Its competing phases and elements may have used any of our builds. Put on one zero, their energies agreed within 0.13 meV per atom in nine of ten, but about one magnetic run in fifty ended in another state."}, "notes": ["A learned potential took the relaxation's first steps, and DFT finished it. No distortion of lower symmetry was looked for, except any that an order of spins or orbitals brings, so the crystal may be unstable against one.", "The values with spin–orbit coupling rest on a further run, with no atom moved. All the others leave it out. In our tests on six compounds, our DFT code and VASP differed by 0.01 eV per atom on average in the coupling's effect on the formation energy.", "The hull is built from a list of measured and predicted phases of these elements, in the same method. Most of those were relaxed by a learned potential and then loosely by DFT, which in a few left the potential's cell as it was.", "In our tests the cohesive energies of 22 transition metals missed by 0.4 eV per atom on average, and a compound carries its elements' errors in proportion.", "The states at the Fermi level are averaged over about 0.1 eV.", "A label such as Pt1 counts that element's sites, in the structure's order.", "The formation energy is relative to fcc Rh, fcc Pt and rhombohedral Sb.", "Our list of phases has no other structure of this formula, so none was compared."], "caution": "Some of these results are doubtful; see the notes after them.", "structure": {"cell": {"a": 5.434, "b": 9.614, "c": 9.613}, "sites": [["Rh", "2a", 0, 0, 0], ["Pt", "2c", 0.5, 0, 0.5], ["Pt", "2d", 0, 0, 0.5], ["Pt", "4e", 0.25, 0.25, 0], ["Pt", "4f", 0.25, 0.25, 0.5], ["Pt", "8n", 0, 0.2478, 0.2514], ["Pt", "8o", 0.2492, 0, 0.2496], ["Sb", "2b", 0.5, 0, 0]], "relaxed_in": "r²SCAN", "before_relaxation": {"source": "a calculated one from the Alexandria database", "space_group": "Amm2", "cell": {"a": 9.359, "b": 5.586, "c": 9.741}, "sites": [["Rh", "2a", 0, 0, 0], ["Pt", "2b", 0.5, 0, 0.1639], ["Pt", "2b", 0.5, 0, 0.6643], ["Pt", "4c", 0.2488, 0, 0.8327], ["Pt", "4c", 0.2515, 0, 0.3313], ["Pt", "4d", 0, 0.2498, 0.7514], ["Pt", "4e", 0.5, 0.2498, 0.9145], ["Pt", "8f", 0.249, 0.2484, 0.0821], ["Sb", "2a", 0, 0, 0.5005]]}}, "values": {"formation_energy_eV_per_atom": -0.046, "energy_above_hull_meV_per_atom": 26, "cohesive_energy_eV_per_atom": 5.52, "band_gap_eV": 0.0, "states_at_fermi_level_per_eV_per_atom": 1.05, "unenhanced_sommerfeld_coefficient_mJ_per_K2_per_mol_of_atoms": 2.48, "density_g_per_cm3": 19.55, "volume_Å3_per_atom": 15.69, "magnetic_order": "none", "formation_energy_with_spin_orbit_eV_per_atom": -0.028, "band_gap_with_spin_orbit_eV": 0.0, "states_at_fermi_level_with_spin_orbit_per_eV_per_atom": 1.03, "dimensions_of_bonding": 3, "is_polar": false, "nearest_neighbours_Å": {"Pt–Pt": 2.71, "Rh–Sb": 2.72}, "neighbours": {"Rh": "2 Sb at 2.72 Å and 8 Pt at 2.76 Å", "Pt1, Pt2, Pt4 and Pt5": "10 Pt at 2.72 to 2.78 Å", "Pt3": "6 Pt (2 at 2.72 and 4 at 2.77 Å), 2 Rh at 2.76 Å and 2 Sb at 2.76 Å", "Pt6": "8 Pt at 2.71 to 2.78 Å, 1 Rh at 2.76 Å and 1 Sb at 2.76 Å", "Sb": "2 Rh at 2.72 Å and 8 Pt at 2.76 Å"}, "lowest_mixture_of_other_formulas": [{"formula": "Pt", "share_of_atoms": 0.469}, {"formula": "RhPt4", "space_group": "I4/m", "share_of_atoms": 0.312, "formation_energy_eV_per_atom": -0.02, "structure_is_from": "Alexandria"}, {"formula": "Pt5Sb2", "space_group": "Cmcm", "share_of_atoms": 0.219, "formation_energy_eV_per_atom": -0.302, "structure_is_by_analogy": true}], "energy_above_that_mixture_meV_per_atom": 26}, "notes_on_the_results": {"notes": ["The crystal's relaxation moved far from the starting structure.", "The crystal's relaxation began in space group Amm2 with 16 atoms in the primitive cell, and ended within 0.03 Å of the higher symmetry of space group Cmmm.", "No lower state came from starting with parallel or opposed spins."]}, "run_times": {"relaxation_and_ground_state": ["The learned potential PET-MAD, first guess at the structure, which DFT may not use (16 atoms): 14 s on 4 vCPUs (AMD EPYC).", "Our DFT code, r²SCAN single point, 2 runs (16 atoms): 34 s (144 k-points, light settings) and 79 s (48 k-points, spin-polarised) on 4 vCPUs (Intel Xeon).", "Our DFT code, r²SCAN single point, 11 runs (16 atoms, 144 k-points, spin-polarised, light settings): 21 to 57 s each on 16 vCPUs (Intel Xeon), summing to 6.4 min.", "Our DFT code, r²SCAN relaxation, 3 runs (16 atoms): from 38 s (180 k-points, 4 steps) to 1.9 min (180 k-points, 9 steps) on 16 vCPUs (Intel Xeon), summing to 3.9 min.", "Our DFT code, r²SCAN single point with band energies (16 atoms, 180 k-points, bands at 154 k-points): 57 s on 16 vCPUs (Intel Xeon).", "Our DFT code, r²SCAN single point with density of states (16 atoms, 81 k-points, 648-point k-mesh for the density of states): 37 s on 16 vCPUs (Intel Xeon).", "Our DFT code, r²SCAN+SOC single point with density of states (16 atoms, 81 k-points, 648-point k-mesh for the density of states): 2.3 min on 16 vCPUs (Intel Xeon).", "Together these used 3.9 vCPU-hours."]}}